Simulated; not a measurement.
{"formula": "Sr3Au3Zn2", "space_group": "Cmcm", "property": "optical response and colour of a metal", "method": {"name": "r²SCAN", "program": "dft", "known_error": "In our tests on 21 metals, its reflectance near 633 nm missed the measured one by 4 percentage points in the median, but by 19 to 28 in copper, TiN and AuAl₂, and in an earlier test by 38 in VN."}, "notes": ["The spectrum is that of independent particles, without local fields or spin–orbit coupling. The free electrons' damping isn't calculated, but taken as 0.1 eV. The transitions between bands are smeared by 0.1 eV, and their lifetimes, which would smooth peaks and dips, are left out.", "A reflectance is a flat surface's at normal incidence, and the colour is that of its mirror reflection in daylight. They and ε are means over polarisations. The film is free-standing and has that mean ε, and the sunlight is AM1.5G. The sphere is far smaller than the wavelength, and a value for a range is a mean over photon energy.", "r²SCAN puts the filled d bands of Au too high, so any transitions from them begin too low, in a true metal by some tenths of an eV.", "The lowest plasmon is taken as the first energy at which ε₁ rises through zero with an ε₂ under 2, or under 5 if that zero is sharp. The strongest peak of energy loss can lie far higher."], "values": {"unscreened_plasma_energy_of_free_electrons_eV": 3.24, "least_unscreened_plasma_energy_over_polarisations_eV": 2.5, "polarisation_of_plasmon_and_onset": "along a", "lowest_plasmon_eV": 3.97, "interband_onset_eV": null, "width_of_clear_window_above_plasmon_eV": 0.0, "reflectance_percent": {"450 nm": 58, "550 nm": 62, "633 nm": 62, "650 nm": 62}, "permittivity_at_633_nm": {"ε1": -7.8, "ε2": 14}, "interband_ε2": {"0.5 eV": 73, "0.75 eV": 46, "1 eV": 38, "1.25 eV": 28, "1.5 eV": 19, "2 eV": 14, "3 eV": 5.8, "5 eV": 5.1}, "plasmonic_quality_−ε1/ε2_at_633_nm": 0.54, "colour_CIELAB": {"L*": 82, "a*": 0, "b*": 2, "C*": 2}, "sunlight_absorbed_by_an_opaque_piece_percent": 35, "daylight_through_a_10_nm_film_percent": 33, "width_of_hyperbolic_range_eV": 0.0, "absorption_of_a_small_sphere_in_water_um2_per_um3": {"400 to 700 nm": 27, "700 to 1350 nm": 5.4}, "mean_interband_ε2_from_800_to_2500_nm": 38}, "structure": {"cell": {"a": 4.592, "b": 11.318, "c": 15.583}, "sites": [["Sr", "4c", 0, 0.1231, 0.25], ["Sr", "8f", 0, 0.4108, 0.1044], ["Au", "4c", 0, 0.8224, 0.25], ["Au", "8f", 0, 0.1216, 0.0416], ["Zn", "8f", 0, 0.2902, 0.5954]], "relaxed_in": "r²SCAN", "starting_structure": "a calculated one from the Alexandria database"}, "ground_state": {"method": "r²SCAN", "program": "dft", "energy_above_hull_meV_per_atom": 15, "magnetic_order": "none"}, "notes_on_the_results": {"notes": ["The free electrons' plasma energy is 3.24 eV (3.8 along a, 2.5 along b and 3.3 along c). The plasmon is given for light polarised along a, where the crystal conducts best. With the transitions between bands, the lowest plasmon lies at 3.97 eV, where that polarisation's ε₁ rises through zero and ε₂, with the free electrons' part, is 1.8. By axis, the lowest plasmons are: 3.97 eV along a, 7.66 eV (a zero at 0.73 eV is too damped) along b and none under 8 eV (a zero at 4.06 eV is too damped) along c.", "Up to 8 eV, the mean ε₂ of the transitions between bands has a local peak of 5.1 at 5.1 eV. For light polarised along a, the ε₂ of the transitions between bands is already over 1 at 0.3 eV, the lowest energy that is looked at, so no onset is given. It is over 1 at the plasmon, so no clear window, in which it would stay under 1, opens there.", "At 633 nm, by axis, ε is −12 + 15i along a, −4.0 + 17i along b and −7.5 + 11i along c. Depending on the polarisation, it reflects 68% along a, 56% along b and 61% along c, a contrast of 12 points.", "Between 0.5 and 5 eV, a small sphere of it in water absorbs with its most prominent peak at 3.60 eV, where its cross-section for each volume is 100 μm² per μm³ and ε is −2.9 + 3.3i for the polarisation that absorbs most. The sphere's plasmon needs ε₁ near −3.5 and a small ε₂.", "From 4.79 eV to 5.26 eV, ε₁ is negative for one polarisation and positive for another, and that is the widest of several such stretches. But to count as hyperbolic it has to be larger in size than ε₂ in both, and no such range is 0.05 eV wide. Within that stretch it comes nearest at 5.17 eV, where ε is 0.62 + 6.0i along a, −0.39 + 4.1i along b and −0.20 + 5.1i along c."]}, "run_times": {"this_property": ["r²SCAN single point with independent-particle optics (16 atoms, 160 k-points, 40-point k-mesh for the optics, 256 bands, k·p interpolation between the k-points): 62 s on 16 vCPUs (AMD EPYC)."]}}